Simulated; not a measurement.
{"formula": "Sr3S2Cl2", "space_group": "C2/m", "property": "spin–orbit splittings at the band edges", "method": {"name": "r²SCAN with spin–orbit coupling", "program": "dft", "known_error": "In our tests on 11 semiconductors with no atom heavier than tellurium, r²SCAN's split-off energies were typically 5% under the measured ones (in Carrier and Wei, arXiv:cond-mat/0403409), while its gaps are usually too narrow, and its spin splittings have had only one test against measurement (Sakano et al., arXiv:1205.3005)."}, "notes": ["The bands, and so the gap, were made self-consistent with spin–orbit coupling, with no atom moved.", "The crystal has an inversion, which with time reversal keeps every level twofold, so no band's spins are split.", "Coordinates of k are in the reciprocal axes of the conventional cell.", "The remaining notes are on the crystal's structure and ground state.", "The gap in r²SCAN+rVV10 is typically 20 to 30% too narrow, by our tests."], "values": {"r²SCAN_gap_without_the_coupling_eV": 3.66, "r²SCAN_gap_with_the_coupling_eV": 3.64, "valence_top_at": "zone-boundary point k = (0, 0, 0.5)", "conduction_bottom_at": "zone-boundary point k = (1, 0, 0)", "valence_spin_splitting_meV": 0, "valence_spin_splitting_coefficient_α_eV_Å": 0, "conduction_spin_splitting_meV": 0, "conduction_spin_splitting_coefficient_α_eV_Å": 0}, "structure": {"cell": {"a": 14.204, "b": 4.227, "c": 7.575, "beta": 104.52}, "sites": [["Sr", "2a", 0, 0, 0], ["Sr", "4i", 0.226, 0, 0.7555], ["S", "4i", 0.3768, 0, 0.1038], ["Cl", "4i", 0.1507, 0, 0.3544]], "relaxed_in": "r²SCAN+rVV10", "starting_structure": "a calculated one from the Alexandria database"}, "ground_state": {"method": "r²SCAN+rVV10", "program": "dft", "energy_above_hull_meV_per_atom": 94, "magnetic_order": "none"}, "notes_on_the_results": {"notes": ["Without the coupling, neither edge is a threefold level that lies clear of the other bands, so no split-off energy is given."]}, "run_times": {"this_property": ["r²SCAN single point, 2 runs (7 atoms): 7 s (48 k-points) and 11 s (200 k-points) on 4 vCPUs (Intel Xeon).", "r²SCAN single point with band energies, 2 runs (7 atoms, 48 k-points): 9 s (bands at 26 k-points) and 17 s (bands at 98 k-points) on 4 vCPUs (Intel Xeon).", "r²SCAN+SOC single point with band energies (7 atoms, 48 k-points, with a search for the band edges over many further k-points): 14 s on 16 vCPUs (Intel Xeon).", "Together these used 6.7 vCPU-minutes."]}}